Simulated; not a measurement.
{"formula": "Pd9AuSn2", "space_group": "P4/mmm", "property": "Bader charges", "method": {"name": "r²SCAN, with Bader's analysis of the density", "program": "our DFT code", "known_error": "In our tests on over 100 crystals, our DFT code's and VASP's mean charges of an element differed by 0.01 e in the median, and by about 0.3 e at most, in perchlorates, where our DFT code's match a calculation with all the electrons."}, "notes": ["Sites are numbered by element in the order of the structure's list, and are given only where an element's atoms differ by 0.05 e or more.", "A Bader charge is not an oxidation state: in a salt it's usually smaller, and in an alloy it also counts how the atoms share the space.", "Our own script averages the atoms' charges, and gives any maximum of the density on a bond between two like atoms of a non-metal or metalloid to those atoms.", "Electrons between the atoms, as in an electride, count as an atom's unless the density has a maximum there.", "The values leave out spin–orbit coupling."], "values": {"mean_charges_e": {"Pd": -0.18, "Au": -0.19, "Sn": 0.89}, "charges_of_unlike_sites_e": {"Pd1": 0.01, "Pd2": -0.27, "Pd3": -0.27, "Pd4": -0.13}, "mean_basin_volumes_Å3": {"Pd": 15.8, "Au": 17.6, "Sn": 15.3}}, "structure": {"cell": {"a": 4.009, "c": 11.847}, "sites": [["Pd", "1a", 0, 0, 0], ["Pd", "2e", 0, 0.5, 0.5], ["Pd", "2g", 0, 0, 0.3341], ["Pd", "4i", 0, 0.5, 0.1675], ["Au", "1c", 0.5, 0.5, 0], ["Sn", "2h", 0.5, 0.5, 0.3297]], "relaxed_in": "r²SCAN", "starting_structure": "a calculated one from the Alexandria database"}, "ground_state": {"method": "r²SCAN", "program": "our DFT code", "energy_above_hull_meV_per_atom": 24, "magnetic_order": "none"}, "run_times": {"this_property": ["Our DFT code, r²SCAN single point with Bader charges (12 atoms, 432 k-points): 49 s on 4 vCPUs (Intel Xeon)."]}}